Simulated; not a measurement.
{"formula": "TiPO4", "space_group": "Cmcm", "property": "magnetic ground state among collinear orders", "method": {"name": "r²SCAN+U (U = 1.4 eV on Ti)", "program": "dft", "known_error": "On oxides and halides with a U in our tests, it told rightly whether a magnet has a net moment or is an antiferromagnet in 158 of 184, missed measured ordered moments by 0.3 μB on average, and gave an order to 10 of 11 that really have none. Its competing phases and elements may have used any of our builds. Put on one zero, their energies agreed within 0.13 meV per atom in nine of ten, but about one magnetic run in fifty ended in another state."}, "notes": ["The moments are spins alone, and a site's is that within a sphere whose radius is about 0.4 of its atom's shortest bond.", "A U can give moments to a compound with one d electron that really has none, as it does the metal SrVO₃, and VO₂, whose ions really pair."], "caution": "Some of these results are doubtful; see the notes after them.", "values": {"magnetic_order": "antiferromagnetic", "kind_of_order_is_decided_in_this_method": true, "net_moment_μB_per_formula_unit": 0.0, "site_moments_μB": {"Ti": [0.7, -0.7]}, "list_of_orders": [{"order": "the ground state's order (spins opposed in all of the Ti–Ti pairs at 3.27 Å, half at 4.75 Å and all at 5.27 Å)", "energy_meV_per_magnetic_atom": -15.2}, {"order": "spins opposed in all of the Ti–Ti pairs at 3.27 Å, half at 4.75 Å and half at 5.27 Å", "energy_meV_per_magnetic_atom": -14.9}, {"order": "spins opposed in all of the Ti–Ti pairs at 3.27 Å, none at 4.75 Å and none at 5.27 Å", "energy_meV_per_magnetic_atom": -14.7}, {"order": "spins opposed in all of the Ti–Ti pairs at 3.27 Å, half at 4.75 Å and none at 5.27 Å", "energy_meV_per_magnetic_atom": -14.6}, {"order": "parallel spins", "energy_meV_per_magnetic_atom": 0}]}, "structure": {"cell": {"a": 5.304, "b": 7.935, "c": 6.434}, "sites": [["Ti", "4a", 0, 0, 0], ["P", "4c", 0, 0.3494, 0.25], ["O", "8f", 0, 0.2423, 0.0541], ["O", "8g", 0.2411, 0.4616, 0.25]], "relaxed_in": "r²SCAN+U (U = 1.4 eV on Ti)", "starting_structure": "a calculated one from the Open Quantum Materials Database"}, "ground_state": {"method": "r²SCAN+U", "program": "dft", "energy_above_hull_meV_per_atom": 0}, "notes_on_the_results": {"notes": ["By their coarse meshes of k-points, the list's energies can be several meV off.", "The crystal's relaxation began in space group Pnma with 48 atoms in the primitive cell, and ended within 0.03 Å of the higher symmetry of space group Cmcm.", "Spins are opposed in all of the Ti–Ti pairs at 3.22 Å. The spins form (102) layers 1.4 Å apart, two up and two down.", "This is the lowest state found from 35 collinear starts. The list's distances and energies, per Ti, are from rougher runs with fewer k-points, on the structure relaxed from parallel spins. With the two compared states relaxed and with the full k-points, this state lies 20 meV per Ti below parallel spins. The list leaves out further states, from −14.5 up.", "The electrons with a U may settle in several states, and this is the lowest that a search found in this cell."]}}